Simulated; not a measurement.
{"series": "recombinative desorption, as the face changes (reaction: Cl* + H* → HCl(g); crystal: Si; cover of the other sites: none; site's atoms: Si and Ge)", "what_changes": "the face", "about": "These values are gathered from the members' own records, and the series may have further members that aren't given here. A pair of members is compared in the methods that have both. The methods disagree on it if two put it in opposite orders, each by more than any stated margin, and it's otherwise too close to tell if one is within that margin. Signs are counted likewise. A percentage is null where the mean size is within the margin. Agreement between methods doesn't show that they're right.", "quantities": [{"quantity": "the largest rise on the whole way from the reactants to the products, any desorption included, in eV", "methods_and_checks": ["Plane-wave PAW DFT on slabs in the DFT code, with no zero-point terms. A learned potential proposed the structures, r²SCAN+rVV10 converged them, and any other method is a single point on those. This sort of step missed our check against measurements. Against 6 measured barriers to the desorption of H₂ from Si, Ge and diamond, and of HCl and HBr from Ge, with zero-point terms added and the lowest of our mechanisms for each, r²SCAN+rVV10 was off by 0.33 eV on average (15% of their mean size), and too high in 4. On the same structures the error was 0.34 eV (15%) in HSE06-D3(BJ), 0.43 eV (19%) in rev-vdW-DF2, 0.49 eV (21%) in RPBE. Of 8 differences over 0.3 eV between those cases, r²SCAN+rVV10 had the right sign in 8, and was off by 0.63 eV (39%) on average. Most of the references rest on desorption peaks with an assumed prefactor, and are uncertain by about 15%. The largest misses, on diamond, are each for one mechanism. RPBE has no dispersion term, so can put a state that dispersion binds, as it does a large adsorbed molecule, far too high. The methods' agreement is therefore also counted without it."], "members": [{"member": "(001)-2×1 with rebonded SB steps, at two neighbouring rebonded atoms at a step's foot (Si–Cl and Ge–H)", "note": "No saddle was found. Its own record lists a doubt.", "r²SCAN+rVV10": 2.62, "HSE06-D3(BJ)": 2.57, "rev-vdW-DF2": 2.27, "RPBE": 1.94}, {"member": "(001)-2×1, at the two atoms of one dimer (Si–Cl and Ge–H)", "note": "No saddle was found. Its own record lists a doubt.", "r²SCAN+rVV10": 2.49, "HSE06-D3(BJ)": 2.42, "rev-vdW-DF2": 2.16, "RPBE": 1.82}, {"member": "(111)-2×2 with adatoms, at an adatom and the nearest rest atom (Si–Cl and Ge–H)", "r²SCAN+rVV10": 2.22, "HSE06-D3(BJ)": 2.3, "rev-vdW-DF2": 1.92, "RPBE": 1.81}], "agreement": {"margin": 0.03, "all methods but RPBE": {"on_each_member's_sign": {"agree": 3, "disagree": 0}, "on_each_pair's_order": {"agree": 3, "disagree": 0}}, "all methods": {"on_each_member's_sign": {"agree": 3, "disagree": 0}, "on_each_pair's_order": {"agree": 2, "disagree": 0, "too_close_to_tell": 1}}, "HSE06-D3(BJ) against r²SCAN+rVV10": {"on_each_member's_sign": {"agree": 3, "disagree": 0}, "on_each_pair's_order": {"agree": 3, "disagree": 0}, "mean_difference": -0.0133, "mean_absolute_difference_as_percent_of_the_mean_size": 2.7, "mean_absolute_difference_in_changes_between_members_as_percent_of_their_mean_size": 37.5}, "rev-vdW-DF2 against r²SCAN+rVV10": {"on_each_member's_sign": {"agree": 3, "disagree": 0}, "on_each_pair's_order": {"agree": 3, "disagree": 0}, "mean_difference": -0.327, "mean_absolute_difference_as_percent_of_the_mean_size": 13.4, "mean_absolute_difference_in_changes_between_members_as_percent_of_their_mean_size": 12.5}, "RPBE against r²SCAN+rVV10": {"on_each_member's_sign": {"agree": 3, "disagree": 0}, "on_each_pair's_order": {"agree": 2, "disagree": 0, "too_close_to_tell": 1}, "mean_difference": -0.587, "mean_absolute_difference_as_percent_of_the_mean_size": 24.0, "mean_absolute_difference_in_changes_between_members_as_percent_of_their_mean_size": 67.5}}}, {"quantity": "the reaction energy, in eV", "methods_and_checks": ["Plane-wave PAW DFT on slabs in the DFT code, with no zero-point terms. A learned potential proposed the structures, r²SCAN+rVV10 converged them, and any other method is a single point on those. This sort of step missed our check against measurements. Against 6 measured barriers to the desorption of H₂ from Si, Ge and diamond, and of HCl and HBr from Ge, with zero-point terms added and the lowest of our mechanisms for each, r²SCAN+rVV10 was off by 0.33 eV on average (15% of their mean size), and too high in 4. On the same structures the error was 0.34 eV (15%) in HSE06-D3(BJ), 0.43 eV (19%) in rev-vdW-DF2, 0.49 eV (21%) in RPBE. Of 8 differences over 0.3 eV between those cases, r²SCAN+rVV10 had the right sign in 8, and was off by 0.63 eV (39%) on average. Most of the references rest on desorption peaks with an assumed prefactor, and are uncertain by about 15%. The largest misses, on diamond, are each for one mechanism. RPBE has no dispersion term, so can put a state that dispersion binds, as it does a large adsorbed molecule, far too high. The methods' agreement is therefore also counted without it."], "members": [{"member": "(001)-2×1 with rebonded SB steps, at two neighbouring rebonded atoms at a step's foot (Si–Cl and Ge–H)", "note": "Its own record lists a doubt.", "r²SCAN+rVV10": 2.62, "HSE06-D3(BJ)": 2.57, "rev-vdW-DF2": 2.27, "RPBE": 1.94}, {"member": "(001)-2×1, at the two atoms of one dimer (Si–Cl and Ge–H)", "note": "Its own record lists a doubt.", "r²SCAN+rVV10": 2.49, "HSE06-D3(BJ)": 2.42, "rev-vdW-DF2": 2.16, "RPBE": 1.82}, {"member": "(111)-2×2 with adatoms, at an adatom and the nearest rest atom (Si–Cl and Ge–H)", "r²SCAN+rVV10": 2.22, "HSE06-D3(BJ)": 2.3, "rev-vdW-DF2": 1.92, "RPBE": 1.72}], "agreement": {"margin": 0.03, "all methods but RPBE": {"on_each_member's_sign": {"agree": 3, "disagree": 0}, "on_each_pair's_order": {"agree": 3, "disagree": 0}}, "all methods": {"on_each_member's_sign": {"agree": 3, "disagree": 0}, "on_each_pair's_order": {"agree": 3, "disagree": 0}}, "HSE06-D3(BJ) against r²SCAN+rVV10": {"on_each_member's_sign": {"agree": 3, "disagree": 0}, "on_each_pair's_order": {"agree": 3, "disagree": 0}, "mean_difference": -0.0133, "mean_absolute_difference_as_percent_of_the_mean_size": 2.7, "mean_absolute_difference_in_changes_between_members_as_percent_of_their_mean_size": 37.5}, "rev-vdW-DF2 against r²SCAN+rVV10": {"on_each_member's_sign": {"agree": 3, "disagree": 0}, "on_each_pair's_order": {"agree": 3, "disagree": 0}, "mean_difference": -0.327, "mean_absolute_difference_as_percent_of_the_mean_size": 13.4, "mean_absolute_difference_in_changes_between_members_as_percent_of_their_mean_size": 12.5}, "RPBE against r²SCAN+rVV10": {"on_each_member's_sign": {"agree": 3, "disagree": 0}, "on_each_pair's_order": {"agree": 3, "disagree": 0}, "mean_difference": -0.617, "mean_absolute_difference_as_percent_of_the_mean_size": 25.2, "mean_absolute_difference_in_changes_between_members_as_percent_of_their_mean_size": 45.0}}}]}